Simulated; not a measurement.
{"formula": "Sr2LaMn2O7", "space_group": "I4/mmm", "property": "orbital make-up of the electronic states", "method": {"name": "r²SCAN+U (U = 1.7 eV on Mn), with Löwdin's projections of the states", "program": "our DFT code", "known_error": "In our tests on eleven compounds of Cr to Ni, VASP's U, which acts on other orbitals than our DFT code's, gave the d states 1 to 9 points more of the valence edge, in one made the lowest empty state another band's, and moved the d states' centre up by up to 0.4 eV and the anion's p down by up to 0.6 in the five where those were compared, while another choice of orbitals often changes a share by 10 to 60% of itself."}, "notes": ["Our DFT code projects the states on free atoms' orbitals, made orthogonal by Löwdin's method, and our own script averages over energy, so counts and shares are approximate.", "A shell's centre is the mean energy of the middle 80% of its filled states, over all its element's atoms, and its marks are the means around their 10% and 90% points. Its count includes its share of the bonds, so a formally empty shell has one too.", "What a shell has below the lowest energy that is counted, as in the 2s bands of N, O and F, is left out, so its count can be short.", "Energies are from the Fermi level, and states are counted down to −12 eV. A shell may have gaps between its marks, so its centre is a mean and needn't be a level. Weight in a distant band can pull a mark far out, and the centre too.", "The U lowers the filled states of the shell that it acts on and raises the empty ones, so these figures depend on its size.", "Densities of states are of both spins, and are converged to about 5%, except beside narrow peaks and in dips. Those at the Fermi level are averaged over about 0.1 eV, so beside a steep edge they take in its tail.", "The rest of the states lies in shells that aren't named, such as most elements' outer s, or in no orbital, as between the atoms. Most metals' empty p shells aren't projected on, so their neighbours' counts and shares take in part of that weight.", "The empty d shell of Sr is projected on for the shares, and not for the counts.", "The d shells of Sr and La are wide enough to take in part of the neighbours' states, so their weight in the filled states and at the Fermi level can be too high.", "The f shell of La is empty in the free atom, so its count is mixed in from other states, and its weight in the filled states and at the Fermi level depends much on the projection.", "The remaining notes are on the crystal's structure and ground state.", "r²SCAN+U can choose the wrong magnetic order, or give one to a crystal that really has none."], "caution": "The crystal's structure or ground state is in some doubt; see the notes after the results.", "structure": {"cell": {"a": 3.874, "c": 20.016}, "sites": [["Sr", "4e", 0, 0, 0.1834], ["La", "2a", 0, 0, 0], ["Mn", "4e", 0, 0, 0.402], ["O", "2b", 0, 0, 0.5], ["O", "4e", 0, 0, 0.3068], ["O", "8g", 0, 0.5, 0.0921]], "relaxed_in": "r²SCAN+U (U = 1.7 eV on Mn)", "starting_structure": "a calculated one from the Alexandria database"}, "values": {"filled_shells": {"La 5d": {"electrons_per_atom": 1.1, "centre_eV": -4.24, "lower_mark_eV": -6.4, "upper_mark_eV": -2.4}, "La 4f": {"electrons_per_atom": 0.2, "centre_eV": -3.24, "lower_mark_eV": -5.9, "upper_mark_eV": -2.0}, "Mn 3d": {"electrons_per_atom": 4.9, "centre_eV": -4.76, "lower_mark_eV": -6.6, "upper_mark_eV": -1.8}, "O 2p": {"electrons_per_atom": 5.1, "centre_eV": -3.7, "lower_mark_eV": -6.2, "upper_mark_eV": -2.1}}, "states_at_the_fermi_level_per_eV_per_atom": 0.066, "mean_states_per_eV_per_atom_in_ranges_from_the_fermi_level": {"−1.5 to 0 eV": 0.054, "−0.3 to 0 eV": 0.064, "0 to 0.3 eV": 0.07, "0 to 1.5 eV": 0.092}, "shares_at_the_fermi_level_percent": {"Mn 3d": 53, "O 2p": 38, "Sr 4d": 1, "the rest": 8}, "states_at_the_fermi_level_per_eV_per_atom_of_its_element": {"Sr 4d": 0.004, "La 5d": 0.003, "La 4f": 0.001, "Mn 3d": 0.21, "O 2p": 0.043}}, "ground_state": {"method": "r²SCAN+U", "program": "our DFT code", "energy_above_hull_meV_per_atom": 0, "magnetic_order": "ferromagnetic", "kind_of_order_is_decided_in_this_method": false}, "notes_on_the_results": {"notes": ["Within 1.5 eV of the Fermi level the density of states, per eV and atom and averaged over about 0.1 eV, is highest (0.14) at +0.85 eV. Within 1.5 eV of the Fermi level it is lowest (0.013) at the lower end of that range.", "The remaining notes are on the crystal's structure and ground state.", "The magnetic order is undecided, since the lowest states are too close to rank with confidence.", "The Mn ions lie on a symmetry axis and, by a rough count from the net moment, may have their d level partly filled, and no run started from a Jahn–Teller distortion that alternates from ion to ion. So r²SCAN+U could have missed a gap that needs such a distortion, or an order of the orbitals or charges.", "The electrons with a U may settle in several states, and this is the lowest that a search found in this cell.", "The crystal comes out as a metal with its U, which suits insulators: a U favours moments, and an order of charges or orbitals that would open a gap can be missed."]}, "run_times": {"this_property": ["Our DFT code, r²SCAN+U single point with density of states, 2 runs (12 atoms, 9×9×9 k-mesh, 17×17×17 k-mesh for the density of states, spin-polarised): 55 to 58 s each on 16 vCPUs (AMD EPYC).", "Of these, the runs added for the analysis of the shells (methods run: r²SCAN+U) used 15 vCPU-minutes.", "Of these, the runs added for the analysis of the Fermi level (methods run: r²SCAN+U) used 15 vCPU-minutes.", "A calculation may also rest on runs that weren't added for it."]}}